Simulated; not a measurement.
{"formula": "Tl3Bi2CrSe6", "space_group": "C2/m", "property": "relaxed structure and formation energy", "method": {"name": "r²SCAN+rVV10", "program": "dft"}, "notes": ["A learned potential took the relaxation's first steps, and DFT finished it. No distortion of lower symmetry was looked for, except any that an order of spins or orbitals brings, so the crystal may be unstable against one.", "The values with spin–orbit coupling rest on a further run, with no atom moved and the spins started along c. All the others leave it out. In our tests on four compounds of Pb, formation energies lay 0.12 eV per atom below measured enthalpies on average without the coupling, and 0.03 below with it.", "The hull is built from a list of measured and predicted phases of these elements, in the same method. Most of those were relaxed by a learned potential and then loosely by DFT, which in a few left the potential's cell as it was.", "In our tests the cohesive energies of 22 transition metals missed by 0.4 eV per atom on average, and a compound carries its elements' errors in proportion.", "Without spin–orbit coupling, which lowers free atoms of Tl, Pb, Bi and Po, the cohesive energy is too high.", "A label such as Tl1 counts that element's sites, in the structure's order.", "Our list of phases has no other structure of this formula, so none was compared.", "Without spin–orbit coupling, the gap in r²SCAN+rVV10 of a compound of Pb, Bi or Po can be far wider than the real one, as it is in PbTe and Bi₂Te₃.", "With spin–orbit coupling a gap in r²SCAN+rVV10 is usually too narrow, so it needn't be nearer the real one than the gap without.", "r²SCAN+rVV10 can choose the wrong magnetic order, or give one to a crystal that really has none."], "caution": "Some of these results are doubtful; see the notes after them.", "structure": {"cell": {"a": 7.112, "b": 12.224, "c": 7.895, "beta": 107.1}, "sites": [["Tl", "2a", 0, 0, 0], ["Tl", "4g", 0, 0.3225, 0], ["Bi", "4h", 0, 0.166, 0.5], ["Cr", "2d", 0, 0.5, 0.5], ["Se", "4i", 0.2728, 0, 0.711], ["Se", "8j", 0.2141, 0.3511, 0.7]], "relaxed_in": "r²SCAN+rVV10", "before_relaxation": {"source": "a calculated one from the Alexandria database", "space_group": "C2/m", "cell": {"a": 7.195, "b": 12.405, "c": 7.989, "beta": 107.22}, "sites": [["Tl", "2a", 0, 0, 0], ["Tl", "4g", 0, 0.3245, 0], ["Bi", "4h", 0, 0.1662, 0.5], ["Cr", "2d", 0, 0.5, 0.5], ["Se", "4i", 0.2731, 0, 0.7061], ["Se", "8j", 0.2129, 0.3521, 0.698]]}}, "values": {"formation_energy_eV_per_atom": -0.55, "energy_above_hull_meV_per_atom": 27, "cohesive_energy_eV_per_atom": 3.23, "band_gap_eV": 0.41, "gap_is_direct": false, "least_direct_gap_eV": 0.87, "density_g_per_cm3": 7.88, "volume_Å3_per_atom": 27.33, "magnetic_order": "ferromagnetic", "kind_of_order_is_decided_in_this_method": false, "net_moment_μB_per_formula_unit": 3.0, "formation_energy_with_spin_orbit_eV_per_atom": -0.471, "band_gap_with_spin_orbit_eV": 0.29, "dimensions_of_bonding": 3, "is_polar": false, "nearest_neighbours_Å": {"Cr–Se": 2.59, "Bi–Se": 2.92, "Tl–Se": 3.19}, "neighbours": {"Tl1": "6 Se (4 at 3.20 and 2 at 3.40 Å) [TlSe₆ octahedron, angles 69 to 111°]", "Tl2": "6 Se (2 at 3.19, 2 at 3.22 and 2 at 3.38 Å) [TlSe₆ octahedron, angles 69 to 106°]", "Bi": "6 Se (2 at 2.92, 2 at 2.93 and 2 at 2.96 Å) [BiSe₆ octahedron, angles 78 to 96°]", "Cr": "6 Se (4 at 2.59 and 2 at 2.64 Å) [CrSe₆ octahedron]", "Se1": "1 Cr at 2.64 Å, 2 Bi at 2.96 Å and 3 Tl (2 at 3.22 and 1 at 3.40 Å)", "Se2": "1 Cr at 2.59 Å, 2 Bi at 2.92 and 2.93 Å and 3 Tl (1 at 3.19, 1 at 3.20 and 1 at 3.38 Å)"}, "shortest_distances_of_other_pairs_Å": {"Tl–Tl": 3.94}, "lowest_mixture_of_other_formulas": [{"formula": "TlBiSe2", "space_group": "R-3m", "share_of_atoms": 0.667, "formation_energy_eV_per_atom": -0.505, "structure_is_from": "the Materials Project"}, {"formula": "TlCrSe2", "space_group": "P-3m1", "share_of_atoms": 0.333, "formation_energy_eV_per_atom": -0.72, "structure_is_by_analogy": true}], "energy_above_that_mixture_meV_per_atom": 27}, "notes_on_the_results": {"notes": ["Through its 6 Se, each Tl shares edges with 6 Tl, 4 Bi and 2 Cr, and corners with 4 Bi and 2 Cr. Through its 6 Se, Bi shares edges with 6 Tl, 3 Bi and 3 Cr, and corners with 6 Tl. Through its 6 Se, Cr shares edges with 6 Tl and 6 Bi, and corners with 6 Tl.", "The formation energy is relative to hcp Tl, rhombohedral Bi, antiferromagnetic bcc Cr and trigonal Se.", "The magnetic order is undecided, since the lowest states are too close to rank with confidence.", "The gap depends on the order: in r²SCAN+rVV10 and on the same k-points, another state, with opposed spins and no net moment, has a gap that is 0.22 eV wider.", "The band gap is indirect, from the zone-boundary point k = (0, 0, 0.5) to the zone-boundary point k = (0, 1, 0.5). Both edges of the gap belong to the majority spin. The least direct gap within one spin lies at the zone-boundary point k = (0, 0, 0.5). Here k is in the reciprocal axes of the conventional cell.", "Spin–orbit coupling changes the gap by at most a third, and on average narrows the direct gaps by under a third of the least one, so the bands are taken not to be inverted by it."], "on_the_method": {"known_error": "On compounds with a large volume per atom in our tests, it missed measured formation enthalpies by 0.06 eV per atom and volumes by 1.7% on average. Its competing phases and elements may have used any of our builds. Put on one zero, their energies agreed within 0.13 meV per atom in nine of ten, but about one magnetic run in fifty ended in another state."}}, "run_times": {"relaxation_and_ground_state": ["The learned potential PET-OMat, first guess at the structure, which DFT may not use (12 atoms): 12 s on 4 vCPUs (Intel Xeon).", "r²SCAN+rVV10 single point, 2 runs (12 atoms): 15 s (63 k-points, light settings) and 51 s (30 k-points, spin-polarised) on 4 vCPUs (Intel Xeon).", "r²SCAN+rVV10 single point, 9 runs (spin-polarised): from 13 s (12 atoms, 63 k-points, light settings) to 73 s (48 atoms, 16 k-points, light settings) on 16 vCPUs (Intel Xeon), summing to 3.8 min.", "r²SCAN+rVV10 relaxation, 5 runs (spin-polarised): from 16 s (12 atoms, 135 k-points, 2 steps) to 3.8 min (48 atoms, 48 k-points, 4 steps) on 16 vCPUs, summing to 6.0 min.", "r²SCAN+rVV10 single point with band energies, 4 runs (12 atoms, spin-polarised): from 14 s (36 k-points, bands at 13 k-points) to 93 s (192 k-points, bands at 135 k-points) on 16 vCPUs (Intel Xeon), summing to 3.0 min.", "r²SCAN+rVV10+SOC single point with band energies, 2 runs (12 atoms, 36 k-points): 32 s (bands at 13 k-points) and 66 s (with a search for the band edges over many further k-points) on 16 vCPUs (Intel Xeon).", "Together these used 3.9 vCPU-hours."]}}